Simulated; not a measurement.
{"formula": "HfMn2", "space_group": "P6_3/mmc", "property": "electric field gradients and quadrupole couplings", "method": {"name": "r²SCAN", "program": "dft", "known_error": "In our tests on 74 crystals, none a known magnet or with a U, 83 quadrupole couplings lay typically 10% from the measured ones, but small ones can be far off, and in four salts with nearly degenerate d orbitals Fe's Mössbauer splittings were mostly 1.6 to 3 times too large."}, "notes": ["The gradients are for atoms at rest. Vzz is the tensor's principal value of largest size. A coupling is the size of eQVzz/h, for the isotope's tabulated quadrupole moment Q (Stone, IAEA, INDC(NDS)-0833, 2021). A site's number counts its element's sites in the structure's order.", "Spin–orbit coupling is left out, which can move the gradients at and beside Hf. In our tests it moved some heavy elements' by next to nothing, and Bi's in Bi₂Se₃ by over half.", "The remaining notes are on the crystal's structure and ground state.", "A non-collinear magnetic order, of which none was calculated, may be lower.", "r²SCAN can give a metal moments that are too large, or that the real one lacks, and can choose the wrong order.", "r²SCAN's large moments on Mn made several metals' volumes over 5% too large in our tests."], "caution": "Some of these results are doubtful; see the notes after them.", "values": {"sites": {"Hf": {"Vzz_1e21_V_per_m2": -4.55, "asymmetry": 0.15, "isotope": "177Hf", "quadrupole_coupling_size_MHz": 370, "highest_NQR_line_MHz": 79.2}, "Mn1": {"Vzz_1e21_V_per_m2": -1.98, "asymmetry": 0.16, "Vzz_axis": "along c", "isotope": "55Mn", "quadrupole_coupling_size_MHz": 15.8, "highest_NQR_line_MHz": 4.72}, "Mn2": {"Vzz_1e21_V_per_m2": -0.95, "asymmetry": 0.54, "isotope": "55Mn", "quadrupole_coupling_size_MHz": 7.56, "highest_NQR_line_MHz": 2.16}}}, "structure": {"cell": {"a": 5.154, "c": 8.262}, "sites": [["Hf", "4f", "1/3", "2/3", 0.0681], ["Mn", "2a", 0, 0, 0], ["Mn", "6h", 0.8289, 0.6578, 0.25]], "relaxed_in": "r²SCAN", "starting_structure": "a measured one from the Crystallography Open Database"}, "ground_state": {"method": "r²SCAN", "program": "dft", "energy_above_hull_meV_per_atom": 0, "magnetic_order": "antiferromagnetic"}, "notes_on_the_results": {"notes": ["By Löwdin's projections, Mn1's d orbitals hold 5.62 electrons, and dxy + dx²−y² − (dxz + dyz)/2 − dz² is 0.00, with z along the axis of Vzz; Mn2's d orbitals hold 5.71 electrons, and dxy + dx²−y² − (dxz + dyz)/2 − dz² is −0.06, with z along the axis of Vzz. These counts move charge from anions to cations, so they compare only between sites with like neighbours, and to about 0.03 electron. A positive imbalance makes Vzz more positive, but uneven p orbitals, which aren't counted, often outweigh it.", "At Hf, a coarser mesh of k-points may change the gradient by up to a quarter, or by 0.04 × 10²¹ V/m² where it is small.", "The gradients are those of the magnetic state, whose order, uneven filling of the orbitals or slight distortion can give a site a gradient or an asymmetry that the structure's symmetry forbids. Where it makes a site's atoms differ, the largest is given. Vzz runs from −0.95 to +0.42 at Mn2. An NQR line leaves out the hyperfine field of that order, which would split it.", "The remaining notes are on the crystal's structure and ground state.", "Its volume ends 7% larger than in the measured structure from which it began, which is beyond the usual error.", "In its magnetic order, a distortion strains the crystal by up to 1.3% and shifts atoms by up to 0.06 Å, which is averaged out in the structure that is given."]}, "run_times": {"this_property": ["r²SCAN single point with electric field gradients, 2 runs (24 atoms, spin-polarised): 66 s (224 k-points) and 2.0 min (480 k-points) on 16 vCPUs (AMD EPYC).", "r²SCAN single point (24 atoms, 224 k-points, spin-polarised): 97 s on 16 vCPUs (AMD EPYC).", "Together these used 76 vCPU-minutes."]}}